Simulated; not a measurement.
{"formula": "ScCo6Ge4Si2", "space_group": "P6/mmm", "property": "orbital make-up of the electronic states", "method": {"name": "r²SCAN, with Löwdin's projections of the states", "program": "our DFT code", "known_error": "In our tests on 61 crystals, our DFT code and VASP agreed within 0.05 eV on a centre and 1 point on a share nine times in ten, but another choice of orbitals often changes a share by 10 to 60% of itself, and typically moves a centre by 0.1 eV, or by 0.3 for an early metal's d and 0.7 for a metal's p."}, "notes": ["Our DFT code projects the states on free atoms' orbitals, made orthogonal by Löwdin's method, and our own script averages over energy, so counts and shares are approximate.", "A shell's centre is the mean energy of the middle 80% of its filled states, over all its element's atoms, and its marks are the means around their 10% and 90% points. Its count includes its share of the bonds, so a formally empty shell has one too.", "Energies are from the Fermi level, and states are counted down to −12 eV, or −17 for Sc 3d, Ge 4s, Ge 4p and Si 3p. A shell may have gaps between its marks, so its centre is a mean and needn't be a level. Weight in a distant band can pull a mark far out, and the centre too.", "Densities of states are of both spins, and are converged to about 5%, except beside narrow peaks and in dips. Those at the Fermi level are averaged over about 0.1 eV, so beside a steep edge they take in its tail.", "The rest of the states lies in shells that aren't named, such as most elements' outer s, or in no orbital, as between the atoms. Most metals' empty p shells aren't projected on, so their neighbours' counts and shares take in part of that weight.", "The d shell of Sc is wide enough to take in part of the neighbours' states, so its weight in the filled states and at the Fermi level can be too high.", "The remaining notes are on the crystal's structure and ground state.", "r²SCAN puts the magnetic metals Cr, Fe and Co too low in energy beside many of their compounds, so one that has been made can seem unstable, most of all where that element is among its competing phases."], "values": {"filled_shells": {"Sc 3d": {"electrons_per_atom": 2.1, "centre_eV": -3.0, "lower_mark_eV": -8.1, "upper_mark_eV": -0.6}, "Co 3d": {"electrons_per_atom": 8.0, "centre_eV": -1.94, "lower_mark_eV": -4.2, "upper_mark_eV": -0.6}, "Ge 4s": {"electrons_per_atom": 1.4, "centre_eV": -9.5, "lower_mark_eV": -12.1, "upper_mark_eV": -4.8}, "Ge 4p": {"electrons_per_atom": 3.0, "centre_eV": -4.26, "lower_mark_eV": -8.4, "upper_mark_eV": -1.7}, "Si 3p": {"electrons_per_atom": 2.7, "centre_eV": -4.59, "lower_mark_eV": -9.3, "upper_mark_eV": -1.8}}, "states_at_the_fermi_level_per_eV_per_atom": 0.36, "mean_states_per_eV_per_atom_in_ranges_from_the_fermi_level": {"−1.5 to 0 eV": 1.18, "−0.3 to 0 eV": 0.44, "0 to 0.3 eV": 0.38, "0 to 1.5 eV": 0.53}, "shares_at_the_fermi_level_percent": {"Co 3d": 65, "Ge 4p": 11, "Sc 3d": 11, "Si 3p": 6, "Ge 4s": 2, "the rest": 4}, "states_at_the_fermi_level_per_eV_per_atom_of_its_element": {"Sc 3d": 0.51, "Co 3d": 0.5, "Ge 4s": 0.025, "Ge 4p": 0.13, "Si 3p": 0.15}}, "structure": {"cell": {"a": 4.956, "c": 7.597}, "sites": [["Sc", "1a", 0, 0, 0], ["Co", "6i", 0.5, 0, 0.2574], ["Ge", "2c", "1/3", "2/3", 0], ["Ge", "2e", 0, 0, 0.3427], ["Si", "2d", "1/3", "2/3", 0.5]], "relaxed_in": "r²SCAN", "starting_structure": "a calculated one, made by putting other elements into a structure from the Materials Project or the Crystallography Open Database and relaxing it with the learned potential PET-OMat"}, "ground_state": {"method": "r²SCAN", "program": "our DFT code", "energy_above_hull_meV_per_atom": 58, "magnetic_order": "none"}, "notes_on_the_results": {"notes": ["Within 1.5 eV of the Fermi level the density of states, per eV and atom and averaged over about 0.1 eV, is highest (2.26) at −0.80 eV. It stays above half of that from −1.08 to −0.48 eV. Within 1.5 eV of the Fermi level it is lowest (0.16) at the upper end of that range."]}, "run_times": {"this_property": ["Our DFT code, r²SCAN single point with density of states (13 atoms, 320 k-points, 2,025-point k-mesh for the density of states): 15 s on 16 vCPUs (AMD EPYC)."]}}